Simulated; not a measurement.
{"formula": "Y2Pt2Bi", "space_group": "P4/mbm", "property": "optical response and colour of a metal", "method": {"name": "r²SCAN", "program": "dft", "known_error": "In our tests on 21 metals, its reflectance near 633 nm missed the measured one by 4 percentage points in the median, but by 19 to 28 in copper, TiN and AuAl₂, and in an earlier test by 38 in VN."}, "notes": ["The spectrum is that of independent particles, without local fields or spin–orbit coupling. The free electrons' damping isn't calculated, but taken as 0.1 eV. The transitions between bands are smeared by 0.1 eV, and their lifetimes, which would smooth peaks and dips, are left out.", "A reflectance is a flat surface's at normal incidence, and the colour is that of its mirror reflection in daylight. They and ε are means over polarisations. The film is free-standing and has that mean ε, and the sunlight is AM1.5G. The sphere is far smaller than the wavelength, and a value for a range is a mean over photon energy.", "The lowest plasmon is taken as the first energy at which ε₁ rises through zero with an ε₂ under 2, or under 5 if that zero is sharp. The strongest peak of energy loss can lie far higher. Over 8 eV ε₁ often grazes zero, so the plasmon can be many eV wide, and another zero could have counted. Its energy hasn't been tested against measurement."], "values": {"unscreened_plasma_energy_of_free_electrons_eV": 4.76, "least_unscreened_plasma_energy_over_polarisations_eV": 3.69, "polarisation_of_plasmon_and_onset": "along c", "lowest_plasmon_eV": 10.12, "interband_onset_eV": null, "reflectance_percent": {"450 nm": 52, "550 nm": 60, "633 nm": 64, "650 nm": 64}, "permittivity_at_633_nm": {"ε1": -8.0, "ε2": 24}, "interband_ε2": {"0.5 eV": 32, "0.75 eV": 22, "1 eV": 31, "1.25 eV": 31, "1.5 eV": 31, "2 eV": 22, "3 eV": 14, "5 eV": 7.7}, "plasmonic_quality_−ε1/ε2_at_633_nm": 0.34, "colour_CIELAB": {"L*": 82, "a*": 1, "b*": 7, "C*": 7}, "sunlight_absorbed_by_an_opaque_piece_percent": 38, "daylight_through_a_10_nm_film_percent": 25, "width_of_hyperbolic_range_eV": 0.0, "absorption_of_a_small_sphere_in_water_um2_per_um3": {"400 to 700 nm": 17, "700 to 1350 nm": 4.0}, "mean_interband_ε2_from_800_to_2500_nm": 29}, "structure": {"cell": {"a": 7.962, "c": 3.588}, "sites": [["Y", "4g", 0.1679, 0.6679, 0], ["Pt", "4h", 0.3747, 0.8747, 0.5], ["Bi", "2b", 0, 0, 0.5]], "relaxed_in": "r²SCAN", "starting_structure": "a calculated one from the Alexandria database"}, "ground_state": {"method": "r²SCAN", "program": "dft", "energy_above_hull_meV_per_atom": 79, "magnetic_order": "none"}, "notes_on_the_results": {"notes": ["The free electrons' plasma energy is 4.76 eV (3.7 across c and 6.4 along c). The plasmon is given for light polarised along c, where the crystal conducts best. That polarisation's ε₁ first rises through zero at 3.17 eV, but with an ε₂ of 7.5 that is too damped to count as a plasmon. The lowest zero that is sharp, or has little loss, is the plasmon at 10.12 eV.", "Up to 8 eV, the mean ε₂ of the transitions between bands has a local peak of 32 at 1.6 eV. For light polarised along c, the ε₂ of the transitions between bands is already over 1 at 0.3 eV, the lowest energy that is looked at, so no onset is given. A clear window, in which it stays under 1 just above the plasmon, is looked for only where the plasmon lies under 5 eV.", "At 633 nm, depending on the polarisation, it reflects 63% across c and 65% along c, a contrast of 3 points by the unrounded values.", "The absorption of a small sphere of it in water has no strong, clear peak between 0.5 and 5 eV, but rises to 63 μm² per μm³ by 5 eV. The sphere's plasmon needs ε₁ near −3.5 and a small ε₂.", "From 0.65 eV to 1.67 eV, ε₁ is negative for one polarisation and positive for another, and that is the widest of several such stretches. But to count as hyperbolic it has to be larger in size than ε₂ in both, and no such range is 0.05 eV wide. Within that stretch it comes nearest at 0.88 eV, where ε is 22 + 27i across c and −44 + 35i along c."]}, "run_times": {"this_property": ["r²SCAN single point with independent-particle optics (10 atoms, 252 k-points, 63-point k-mesh for the optics, 181 bands, k·p interpolation between the k-points): 84 s on 4 vCPUs (AMD EPYC)."]}}